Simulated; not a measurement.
{"formula": "Cs4CdNi3F12", "space_group": "R-3m", "property": "altermagnetism and spin splitting", "method": {"name": "r²SCAN+U (U = 2.4 eV on Ni)", "program": "dft", "known_error": "Its classing of a given order agreed with a second analysis for all 137 antiferromagnets in our tests, so it is as sure as the calculated order and structure."}, "notes": ["The remaining notes are on the crystal's structure and ground state.", "In our tests on five chlorides and bromides, the gap in r²SCAN with a U was up to 1.5 eV too narrow. We have tested no fluoride, whose gap may be several eV too narrow.", "r²SCAN+U can choose the wrong magnetic order, or give one to a crystal that really has none."], "values": {"is_altermagnet": false, "largest_spin_moment_within_a_sphere_μB": 1.75}, "structure": {"cell": {"a": 6.208, "c": 30}, "sites": [["Cs", "6c", 0, 0, 0.1298], ["Cs", "6c", 0, 0, 0.2859], ["Cd", "3a", 0, 0, 0], ["Ni", "3b", 0, 0, 0.5], ["Ni", "6c", 0, 0, 0.4102], ["F", "18h", 0.1414, 0.8586, 0.4562], ["F", "18h", 0.1591, 0.8409, 0.6251]], "relaxed_in": "r²SCAN+U (U = 2.4 eV on Ni)", "starting_structure": "a measured one from the Crystallography Open Database"}, "ground_state": {"method": "r²SCAN+U", "program": "dft", "energy_above_hull_meV_per_atom": 0, "magnetic_order": "antiferromagnetic"}, "notes_on_the_results": {"notes": ["In the calculated order, spins are parallel out to 5.39 Å, and opposed in 2/3 of the Ni2–Ni2 pairs at 5.84 Å and in 2/3 of the Ni1–Ni1 pairs at 6.21 Å. An element's sites are numbered as they come in the structure. The real crystal's pattern can be another.", "It isn't an altermagnet, since a translation takes one spin's atoms to the other's, which makes the two spins' bands the same at every k-point. None of the orders that were searched is one."]}}